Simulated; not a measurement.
{"film": "amorphous Ga₂O₃", "defect": "an oxygen vacancy", "series": "Oxygen vacancies in amorphous Ga₂O₃, from site to site", "method": "Plane-wave PAW DFT in our DFT code, at the one k-point (¼, ¼, ¼) and at the film's own fixed lattice. r²SCAN found the structures, with the middle of a smooth cutoff at 330 eV in the searches and then at 540 eV. HSE06, DD-PBE0 and HISS are single points at those structures, at 510 eV. DD-PBE0 has 1/ε∞ = 0.307 of exact exchange, by the film's calculated ε∞, and HISS is a double range-separated hybrid. An even number of electrons was relaxed without spin, and then tested for a lower magnetic state in r²SCAN, but in the hybrids only at saddles with a narrow gap. \"HSE06, relaxed\" is no single point, but has each structure converged again in HSE06. At each charge DFT relaxed starting structures about the site, and for a full shell that stayed there a learned potential proposed more. The lowest form at the site was taken, which needn't be the lowest in the cell. Where hops were searched, it then settled, step by step, into any lower minimum that it reaches with its electrons kept, either over less than 0.2 eV or, if that minimum is no hop away, by a way no higher than its lowest hop. Values are for the settled form unless they say otherwise. A vacancy lies at that O site of the perfect film which is left over when all O are matched to those by the least movement, so it can move while trapped electrons stay on some of the same metals. An ionised one often settles at another site, and its main level then includes that move. Annealing, which wasn't done, would let an ionised one find lower sites and the glass close up further about it, and so raise its levels. A formation energy has the Fermi level at the conduction edge, counts O from ½O₂ and H from ½H₂ at rest, and has Kumagai and Oba's correction for a charge's images. A level (q/q′) is the Fermi level at which those charges tie. Levels are counted from the same method's conduction edge in the perfect cell, with its atoms at rest, so a negative one is in the gap and a positive one in the band. That edge is at Γ, from a 2×2×2 mesh. Electrons that spread over more than a quarter of the atoms are the band's, and give no value. Atoms' shares and charges, lengths and harmonic wavenumbers are r²SCAN's. A free energy adds the ideal gas and three modes for each atom that comes or goes, and no other change in the film's vibrations or edges. To see whether the glass itself had relaxed, each full shell's form was undone, with any missing O put back in the best of up to 25 holes. A form one hop away wasn't, and may include such a gain. It's the end of one of the lowest few hops, and others may end lower. In, Ga and Zn count as bonded to O within 2.65, 2.35 and 2.5 Å, and to H within 2.45, 2.2 and 2.25. A bond to O is broken or made if it passes that by 0.15 Å on both sides. Coordinates are in Å from the O, the vacant site, the H or the middle of two H.", "film's_making": "The film is modelled by 8 cubic, periodic and stoichiometric cells of 180 atoms, with no surface and no hydrogen of their own. A learned potential cooled each from a melt, at 10 K/ps from 1,900 to 700 K, at no pressure. r²SCAN relaxed the cells to zero pressure, though a cube keeps a shear stress of about 1 GPa, and aged them: it put a vacancy (neutral, and +2) or a proton at each O, or a hydride beside each metal atom, relaxed, undid that and relaxed again, and kept any form that was over 0.04 eV lower with no O–O or metal–metal bond. A wider search can still find lower ones. A sputtered or ALD film isn't made so, and its structure may differ.", "known_errors": "At 34 sites r²SCAN's search was repeated with twice the effort and another seed. Of their 60 forms, 49 kept their energy within 0.05 eV. Seven came out lower, by up to 0.4 eV (about 30% of r²SCAN's gap), and four higher, by up to 0.75. Forms in five compositions were relaxed again in cells eight times as large, in r²SCAN at the lower cutoff and with no new search. Some bare vacancies then gave their electrons to the band, and fell by 0.4 to 1.5 eV (30% of r²SCAN's gap or more), so the small cell can hold forms that a film wouldn't. They were all three neutral ones whose filled level lay within 0.3 eV of the conduction edge, three of 13 from there to 0.7, and seven of nine at +1 within 0.6, but none of 13 deeper forms. With electrons kept at the defect, 39 levels moved by 0.05 eV (root mean square; 4% of that gap), and 81 formation energies by 0.06, but 20 others, in which more than five atoms move over 0.5 Å, by 0.18 (15%). At the same structures, 16 r²SCAN levels differed in VASP by 0.04 eV, and 40 formation energies by 0.07 (root mean squares; 3 and 5% of the gap). From each method's conduction edge, 29 levels lay on average 0.57 eV higher in r²SCAN than in the RPA with G₀W₀'s edge, and 0.40 higher in HSE06 (19 and 14% of G₀W₀'s gap). DD-PBE0's and HISS's differed from the RPA's by 2 and 5% of it (root mean squares), though their gaps are 17% wider. Where the ionised vacancy barely stays at its site, how far it settles depends on the search. ", "lab_check": "We found no measured thermodynamic level or formation energy of this defect in an amorphous film, so those and their trends with composition are unchecked. In crystalline ZnO, each method makes the vacancy deep, with no stable +1 charge, as is observed. Its filled level's depth there was 32% (1.0 eV) less than its absorption peak's energy in HSE06, which misses our bar of 0.8 eV, and 9 to 11% less in DD-PBE0 and HISS. With no bar set, 53 neutral vacancies' filled levels in amorphous InGaZnO₄ were compared with the mean optical depths of states in two sorts of transistor, which were put down to vacancies only by comparison with DFT. On average HSE06's were 17 and 31% too shallow, DD-PBE0's 36 and 13% too deep, and HISS's within 15%. HSE06's gap of amorphous InGaZnO₄ is 21% under measured ones, and DD-PBE0's and HISS's are 8 to 9% over.", "cell": {"atoms": "Ga72 O108", "side_Å": 12.96, "film's_density_g/cm³": 5.26}, "site": "cell 8, site 156 (Ga3), an O that was chosen at random, apart from its cell's others", "that_O_in_the_perfect_film": {"its_metals_(and_how_many_O_each_has)": "Ga at 1.90 Å (4 O), Ga at 1.90 Å (4 O), Ga at 1.98 Å (5 O)", "Bader_charge_e": -1.35, "electron's_potential_energy_over_the_mean_at_O_eV": -0.13, "atoms_within_3.5_Å_xyz": "O 0.00 0.00 0.00; Ga -1.53 1.05 -0.40; Ga 0.91 -0.74 -1.50; Ga 0.64 -0.97 1.60; O 2.04 0.34 1.69; O -0.73 -2.35 1.07; Ga -1.67 -2.09 -0.51; O -2.58 -0.49 -0.75; O -0.29 -2.16 -1.74; O 0.40 0.48 -2.75; O 2.60 -1.00 -0.86; Ga 1.69 2.11 1.15; O -2.00 1.83 1.17; O 0.41 2.93 0.07; O -0.29 -0.44 3.16; Ga -1.53 0.98 2.77; Ga 3.38 0.10 0.42; O 0.00 2.28 2.59; O -1.91 2.45 -1.53"}, "cell's_gap_eV": {"r²SCAN": 2.52, "HSE06": 3.67, "DD-PBE0": 4.97, "HISS": 4.71, "HSE06, relaxed": 3.71}, "calculated_static_permittivity_in_the_correction": 11.1, "charges": [{"charge": "+2", "starting_structures": "31, of which 5 went to another place or bonding", "has_settled_at_another_O_site": {"its_metals_(and_how_many_O_each_has)": "Ga at 1.81 Å (4 O), Ga at 1.88 Å (5 O), Ga at 1.99 Å (5 O)", "Bader_charge_e": -1.31, "electron's_potential_energy_over_the_mean_at_O_eV": 0.37}, "from_the_chosen_site_Å": 2.95, "film's_change": {"furthest_move": "O by 1.58 Å", "move_over_0.5_Å": "3 O and 2 Ga", "bonds_broken": "4 Ga–O", "bonds_made": "6 Ga–O"}, "atoms_within_3.5_Å_xyz": "Ga -0.41 -0.75 -1.17; O 1.01 -1.22 -0.11; Ga 0.56 -0.88 1.69; O -1.96 -0.75 -0.03; Ga 1.27 1.88 0.29; O -0.36 2.37 -0.30; O -0.54 0.50 2.32; O 1.98 0.59 1.46; O -0.16 0.52 -2.48; Ga -2.21 0.23 1.56; O 2.44 1.22 -1.03; O -0.87 -2.23 1.73; O -0.64 -2.40 -2.04; Ga -0.50 2.50 -2.11", "formation_energy_eV": {"r²SCAN": 4.85, "HSE06": 5.22, "DD-PBE0": 6.41, "HISS": 6.4, "HSE06, relaxed": 5.31}, "of_which_the_images'_correction_in_r²SCAN_eV": 0.36, "a_lower_form_one_hop_away": {"hop": "the vacancy moves", "barrier_in_r²SCAN_eV": 0.5, "formation_energy_eV": {"r²SCAN": 4.62, "HSE06": 5.08, "DD-PBE0": 6.3, "HISS": 6.35, "HSE06, relaxed": 5.13}}, "formation_energy_at_the_chosen_site,_before_it_settles_eV": {"r²SCAN": 5.03, "HSE06": 5.37, "DD-PBE0": 6.52, "HISS": 6.46, "HSE06, relaxed": 5.41}}, {"charge": "+1", "starting_structures": "5, of which 1 gave electrons to the conduction band", "trapped_electrons": {"of_the_highest_filled_level": "Ga with 3 O has 38% (and gains 0.54 e)"}, "film's_change": {"furthest_move": "Ga by 0.69 Å", "move_over_0.5_Å": "1 Ga", "bonds_made": "1 Ga–O"}, "trapped_electrons'_Kohn–Sham_level_eV": {"r²SCAN": -0.91, "HSE06": -1.47, "DD-PBE0": -2.57, "HISS": -2.03, "HSE06, relaxed": -1.53}, "formation_energy_eV": {"r²SCAN": 5.34, "HSE06": 5.44, "DD-PBE0": 6.07, "HISS": 6.19, "HSE06, relaxed": 5.47}, "of_which_the_images'_correction_in_r²SCAN_eV": 0.13}, {"charge": "0", "starting_structures": "37", "trapped_electrons": {"of_the_highest_filled_level": "Ga with 3 O has 21% (and gains 0.68 e), Ga with 3 O has 18% (and gains 0.56 e)", "closest_of_those_metals": "Ga–Ga at 2.52 Å, against 3.22 in the perfect film"}, "film's_change": {"furthest_move": "Ga by 0.56 Å", "move_over_0.5_Å": "1 Ga", "bonds_broken": "1 Ga–O"}, "atoms_within_3.5_Å_xyz": "Ga 0.54 -0.39 -1.26; Ga -1.42 1.01 -0.48; Ga 0.71 -1.11 1.82; O 1.83 0.34 1.53; O -0.61 -2.27 1.02; O 2.32 -0.87 -0.85; O -0.37 -2.04 -1.76; Ga -1.73 -2.09 -0.51; O -2.67 -0.50 -0.59; O -1.90 1.76 1.12; O 0.49 0.45 -2.89; Ga 1.66 2.19 1.16; O 0.40 2.96 0.05; O -0.28 -0.45 3.24; Ga -1.52 0.96 2.76; Ga 3.31 0.12 0.37; O 0.01 2.30 2.60; O -1.94 2.47 -1.53", "trapped_electrons'_Kohn–Sham_level_eV": {"r²SCAN": -2.02, "HSE06": -2.81, "DD-PBE0": -3.97, "HISS": -3.52, "HSE06, relaxed": -2.8}, "formation_energy_eV": {"r²SCAN": 4.36, "HSE06": 4.14, "DD-PBE0": 4.19, "HISS": 4.38, "HSE06, relaxed": 4.13}}], "level_(+2/0)_from_the_conduction_edge_eV": {"r²SCAN": -0.25, "HSE06": -0.54, "DD-PBE0": -1.11, "HISS": -1.01, "HSE06, relaxed": -0.59}, "that_level_with_the_lower_forms_one_hop_away_eV": {"r²SCAN": -0.13, "HSE06": -0.47, "DD-PBE0": -1.05, "HISS": -0.98, "HSE06, relaxed": -0.5}, "stable_charge_at_the_conduction_edge,_before_any_hop": {"r²SCAN": "0", "HSE06": "0", "DD-PBE0": "0", "HISS": "0", "HSE06, relaxed": "0"}, "those_methods_agree_on_it": true, "levels_with_every_charge_at_the_chosen_site_eV": {"(+2/0)": {"r²SCAN": -0.34, "HSE06": -0.62, "DD-PBE0": -1.16, "HISS": -1.04, "HSE06, relaxed": -0.64}, "(+2/+1)": {"r²SCAN": 0.31, "HSE06": 0.07, "DD-PBE0": -0.45, "HISS": -0.27, "HSE06, relaxed": 0.06}, "(+1/0)": {"r²SCAN": -0.98, "HSE06": -1.31, "DD-PBE0": -1.88, "HISS": -1.81, "HSE06, relaxed": -1.34}}, "correlation_energy_U_there,_the_second_electron's_level_less_the_first's_eV": {"r²SCAN": -1.29, "HSE06": -1.38, "DD-PBE0": -1.43, "HISS": -1.54, "HSE06, relaxed": -1.39}, "repeats": [{"method": "Exact exchange with RPA correlation in our DFT code, on r²SCAN's orbitals, with a screening cutoff of 200 eV and at the same k-point and structures. The program warns of so coarse a mesh, but in one InGaZnO₄ cell a 2×2×2 one moved a level and two barriers by under 0.01 eV (about 1% of a barrier). The gap and the edge are G₀W₀'s, on r²SCAN, with a 2×2×2 mesh and a screening cutoff of 100 eV, and the images' correction is r²SCAN's.", "cell's_gap_eV": 4.44, "level_(+2/0)_from_the_conduction_edge_eV": -1.0}], "note_on_the_runs": "A run of rough relaxations has up to four, with the time of all and the steps of the longest.", "run_times": ["rough r²SCAN relaxations of a search, in our DFT code, 43 runs (179 to 180 atoms): 46 to 704 s each on 8 vCPUs (AMD EPYC).", "relaxations with a learned potential, and not DFT, 2 runs (179 atoms): 6 to 7 s each on one shared H100.", "r²SCAN relaxation and single point, in our DFT code, 5 runs (179 to 180 atoms): 249 to 421 s each on 8 vCPUs (AMD EPYC).", "single points in HSE06, DD-PBE0, HISS, with the search for lower states, in our DFT code, 4 runs (179 to 180 atoms): 36 to 50 s each on one H200.", "HSE06 relaxation and single point, in our DFT code, 4 runs (179 to 180 atoms): 18 to 31 s each on one H200.", "rough r²SCAN relaxations of a search, in our DFT code, 3 runs (179 atoms): 153 to 307 s each on 4 vCPUs (AMD EPYC).", "single points in HSE06, DD-PBE0, HISS, with the search for lower states, in our DFT code (179 atoms): 141 s on one H100.", "HSE06 relaxation and single point, in our DFT code (179 atoms): 55 s on one H100.", "the molecule O₂ in each method, in our DFT code (2 atoms): 46 s on one H200.", "r²SCAN force constants by finite differences, in our DFT code (180 atoms): 308 s on 8 vCPUs (AMD EPYC).", "single point with r²SCAN, then GW, in our DFT code (180 atoms): 41 s on one H200.", "single point with r²SCAN, then the RPA, in our DFT code, 2 runs (179 atoms): 82 to 87 s each on one H200.", "single points in r²SCAN, HSE06, DD-PBE0, HISS, with the search for lower states, in our DFT code (180 atoms): 123 s on one H200.", "single points in HSE06, with the search for lower states, in our DFT code (180 atoms): 40 s on one H200."]}